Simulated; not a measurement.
{"formula": "YbAgSi", "space_group": "P-62m", "property": "electric field gradients and quadrupole couplings", "method": {"name": "r²SCAN", "program": "dft", "known_error": "In our tests on 74 crystals, none a known magnet or with a U, 83 quadrupole couplings lay typically 10% from the measured ones, but small ones can be far off, and in four salts with nearly degenerate d orbitals Fe's Mössbauer splittings were mostly 1.6 to 3 times too large."}, "notes": ["The gradients are for atoms at rest. Vzz is the tensor's principal value of largest size. A site's number counts its element's sites in the structure's order.", "Spin–orbit coupling is left out, which can move the gradients at and beside Yb. In our tests it moved some heavy elements' by next to nothing, and Bi's in Bi₂Se₃ by over half.", "The gradients are those of the magnetic state, whose order, uneven filling of the orbitals or slight distortion can give a site a gradient or an asymmetry that the structure's symmetry forbids. Where it makes a site's atoms differ, the largest is given.", "The remaining notes are on the crystal's structure and ground state.", "A real form can lie above another if it is made at high pressure or temperature. DFT can also misrank two forms, as r²SCAN puts rutile above anatase, and hcp Co above bcc.", "r²SCAN binds trivalent Yb too weakly, by about 0.6 eV for each Yb atom beyond its usual error, and divalent YbCl₂ by 0.4, in our tests against measurement. It also puts Yb's filled 4f levels too high, which narrows the gap of a compound of divalent Yb or closes it."], "caution": "Some of these results are doubtful; see the notes after them.", "structure": {"cell": {"a": 6.981, "c": 4.219}, "sites": [["Yb", "3f", 0.4232, 0, 0], ["Ag", "3g", 0.7538, 0, 0.5], ["Si", "1a", 0, 0, 0], ["Si", "2d", "1/3", "2/3", 0.5]], "relaxed_in": "r²SCAN", "starting_structure": "a measured one from the Crystallography Open Database"}, "values": {"sites": {"Yb": {"Vzz_1e21_V_per_m2": null}, "Ag": {"Vzz_1e21_V_per_m2": 1.72, "asymmetry": 0.52, "Vzz_axis": "along c"}, "Si1": {"Vzz_1e21_V_per_m2": 2.02, "asymmetry": 0.0}, "Si2": {"Vzz_1e21_V_per_m2": -4.37, "asymmetry": 0.0}}}, "ground_state": {"method": "r²SCAN", "program": "dft", "energy_above_hull_meV_per_atom": 19, "magnetic_order": "ferromagnetic", "kind_of_order_is_decided_in_this_method": false}, "notes_on_the_results": {"notes": ["In 10²¹ V/m², Vzz comes out as +6.54 (asymmetry 0.40) at Yb. That isn't given as a value, since the f shell may be partly filled, and this calculation can't be relied on for which of its orbitals are filled.", "By Löwdin's projections, Ag's d orbitals hold 9.71 electrons, and dxy + dx²−y² − (dxz + dyz)/2 − dz² is −0.01, with z along the axis of Vzz. These counts move charge from anions to cations, so they compare only between sites with like neighbours, and to about 0.03 electron. A positive imbalance makes Vzz more positive, but uneven p orbitals, which aren't counted, often outweigh it.", "At Si1 and Si2, a coarser mesh of k-points may change the gradient by up to a quarter, or by 0.04 × 10²¹ V/m² where it is small.", "The remaining notes are on the crystal's structure and ground state.", "Another structure of this formula, one built by analogy with a form of YbAgSn, in space group P-6m2, lies 16 meV per atom below the crystal.", "The magnetic order is undecided, since the lowest states are too close to rank with confidence. DFT often gives a metal weak moments that the real one lacks, so this one's may not be real.", "Spin–orbit coupling takes the ground state's density of states at the Fermi level from 1.74 to 2.17 per eV per atom. So large a change may come from a sharp peak, and is then unreliable.", "Spin–orbit coupling takes the ground state's largest spin moment from 0.40 to 0.25 μB."]}, "run_times": {"this_property": ["r²SCAN single point with electric field gradients, 2 runs (9 atoms, spin-polarised): 91 s (1,215 k-points) and 3.1 min (2,736 k-points) on 16 vCPUs (AMD EPYC).", "r²SCAN single point (9 atoms, 576 k-points, spin-polarised): 3.2 min on 4 vCPUs (AMD EPYC).", "Together these used 87 vCPU-minutes."]}}